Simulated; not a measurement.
{"material": "amorphous SiO₂/largely crystalline HfO₂ with an oxide layer of 50% Gd and 50% Sm, at 3.6×10¹⁴ cations/cm²", "family": "thinner and thicker dipole layers between amorphous silica and largely crystalline hafnia", "design": {"dopant": "Sm", "codopant": "Gd", "share": 50, "cations": 4}, "added_cations_1e14_per_cm2": {"Gd": 1.81, "Sm": 1.81}, "method": "Learned potentials made this structure. NEP89 quenched the two films, and PET-MAD relaxed them, and then, with every mass set to 25 u, melted the middle of the stack at 5000 K, held it at 3200 K for 4.5 ps, cooled it to 1400 K in 9 ps and then to 100 K, and relaxed it. r²SCAN in VASP at 420 eV (PAW, Γ point, dipole correction) then relaxed it for up to 12 steps, towards 0.12 eV/Å. Atoms tagged 0 stayed where the potentials put them, and those tagged 2 moved as one body. A threshold shift is the vacuum step of a blank, which is the same stack with a layer of HfO₂, less this stack's. The learned potential is poor for open 4f shells, so it melted Y in place of Gd, and only the DFT relaxation tells the two apart. There Gd is trivalent, with its 4f electrons held in the core, so their levels are left out of the gap. The learned potential is poor for open 4f shells, so it melted Y in place of Sm, and only the DFT relaxation tells the two apart. There Sm is trivalent, with its 4f electrons held in the core, so their levels are left out of the gap. Our DFT code has no PAW file of Eu, Gd or Yb with 4f in the core, so VASP calculated these cells. The undoped ones are our DFT code's. The blank's layer has as many cations as this one. What HSE06 adds to the blank is taken from a blank with eight. No cell was tested for whether bonds still join the silica to the hafnia.", "check_against_measurements": "At this dose the method failed its check. With La, Al and Y, mean shifts from the blank were 0.165 V off, where predicting no shift gives 0.166, though the three came out in the measured order. From the stack with no layer, which wasn't the check's zero, they were 0.05 V off. The measured values were interpolated or scaled from other doses, and the other elements and quantities are unchecked at this one. Measured with Gd alone, in other stacks: about −0.35 V from a cap of unknown dose, though +0.11 V without the gate's silicon overlayer (Caraveo-Frescas et al., Applied Physics Letters, 2012). No measured shift was compared for Sm.", "limits": "There is no silicon channel, gate metal or fixed charge, and the layer was put at the interface by hand. The potentials have no explicit long-range electrostatics. PET-MAD's energies favour large dipoles more than r²SCAN's do, so it probably exaggerates differences between layers. The slab's free faces can set its gap. The melt's height is fixed by an assumed volume for each oxide, which the added thickness mostly repeats.", "note": "This is one small glass. Its step scatters from glass to glass by 0.6 to 1.2 V, depending on the layer, so only the mean of many is a prediction. A state's shares are of its weight inside VASP's PAW spheres, and another division would give other shares.", "caution": "Some of these results are doubtful; see the notes after them.", "zero_of_the_shifts": "The blank only adds HfO₂ to HfO₂, which should shift nothing, yet its vacuum step lies 0.21 ± 0.05 V from that of the stack with no layer, for an unknown cause. So the zero of these shifts is unsure by about that much, and those from the blank were mostly more negative than the measured ones.", "threshold_shift_of_all_cells_V": {"mean": -0.301, "standard_error": 0.076, "cells": 128, "mean_from_the_stack_with_no_layer": -0.088}, "r2SCAN": {"vacuum_step_hafnia_less_silica_eV": -1.214, "slab_gap_eV": 3.977, "highest_filled_state_shares": {"Si": 0.0, "O": 0.9, "Hf": 0.08, "Gd": 0.01, "Sm": 0.0}, "lowest_empty_state_shares": {"Si": 0.0, "O": 0.13, "Hf": 0.87, "Gd": 0.0, "Sm": 0.0}, "threshold_shift_V": -0.12, "largest_force_left_eV_per_angstrom": 0.09, "dopants": {"Gd": {"effective_coordination_number": 5.32, "oxygen_bond_angstrom": 2.302, "share_of_its_oxygens_on_Si": 0.5, "share_of_its_oxygens_on_Hf": 0.7}, "Sm": {"effective_coordination_number": 5.33, "oxygen_bond_angstrom": 2.319, "share_of_its_oxygens_on_Si": 0.55, "share_of_its_oxygens_on_Hf": 0.55}}, "Si_O_Si_bridges": 40, "oxygens_on_one_Si": 16, "O_O_bonds": 0}, "structure_from_the_learned_potentials": {"cell_angstrom": [10.5, 10.5, 28.0], "elements": "Si O O Si Si O O O O Si O O O Si O Si O Si O O O O Si O Si Si Si Si O O Si O O O Si Si Si Si O O O O Si O O O Si O O O O O O O O Si O O O O O O O O O Si O Si O Si O Si O O O Hf O O Hf O Hf Hf Hf O O Hf Hf O Hf O O O Hf O Hf O O O O O Hf Hf O O Hf O Hf O O O O O O Hf Hf O O Hf O O O O O Hf O Hf O O O Hf O Hf O O O Hf Hf O O Hf O O O O O Gd Gd Sm O O O O O Sm", "tags": "0111101011101010110111000111001100110100100001010011111111011110001000012122112121212112222112111121222122111121111221221211222222122112121121211111111111", "positions_angstrom": [[6.169, 8.598, 8.494], [3.047, 1.285, 11.818], [9.824, 3.192, 9.613], [9.97, 9.976, 11.04], [7.136, 10.169, 15.741], [3.147, 6.063, 6.735], [0.765, 2.552, 16.783], [7.966, 6.501, 5.991], [6.39, 8.124, 12.262], [9.079, 8.966, 13.448], [9.511, 3.885, 15.252], [3.481, 0.656, 8.154], [1.809, 1.278, 18.789], [1.668, 5.991, 7.425], [8.832, 7.536, 12.784], [1.436, 3.488, 6.126], [5.138, 10.256, 12.232], [3.94, 0.551, 12.969], [7.749, 8.847, 8.685], [2.358, 7.518, 14.773], [5.045, 1.291, 10.137], [10.461, 8.822, 14.303], [9.06, 3.06, 6.471], [9.16, 4.525, 7.116], [2.323, 1.757, 8.342], [10.393, 4.127, 10.814], [5.366, 3.134, 13.0], [1.22, 6.06, 10.346], [2.502, 4.258, 5.112], [5.231, 5.897, 5.335], [8.636, 7.693, 9.471], [9.839, 3.565, 12.182], [0.892, 1.212, 8.864], [1.892, 6.64, 8.904], [7.473, 6.956, 12.095], [0.558, 3.369, 15.371], [6.396, 6.218, 6.478], [5.109, 8.76, 11.528], [6.425, 4.864, 7.416], [9.197, 1.808, 7.505], [5.272, 7.059, 14.4], [5.918, 7.503, 7.334], [6.14, 3.351, 6.839], [2.119, 2.193, 6.79], [5.834, 2.175, 7.908], [2.961, 2.735, 9.49], [3.899, 4.96, 5.762], [5.342, 8.444, 9.936], [10.445, 3.09, 5.531], [4.702, 3.563, 6.09], [3.679, 8.249, 12.054], [4.58, 3.39, 11.606], [10.099, 5.704, 10.382], [1.534, 4.479, 10.732], [7.035, 5.696, 13.015], [3.853, 2.227, 10.742], [6.898, 2.769, 12.96], [9.341, 0.645, 10.094], [7.493, 2.953, 5.956], [5.059, 4.343, 14.046], [7.708, 6.807, 10.502], [9.727, 8.56, 10.289], [0.698, 2.071, 14.383], [9.209, 6.753, 8.322], [0.376, 6.528, 6.504], [5.028, 0.92, 8.573], [8.988, 10.204, 12.408], [9.854, 1.72, 8.987], [5.696, 10.062, 8.073], [9.309, 6.097, 6.874], [1.32, 4.409, 7.485], [6.022, 5.658, 14.324], [7.379, 10.248, 21.07], [5.812, 6.637, 18.599], [2.126, 2.513, 22.835], [5.63, 3.884, 21.36], [0.398, 4.998, 17.817], [0.273, 10.09, 16.859], [3.881, 6.468, 22.463], [9.418, 8.854, 19.141], [2.129, 3.883, 21.362], [4.142, 8.347, 15.361], [9.129, 9.134, 21.363], [8.863, 6.36, 18.996], [5.632, 5.322, 22.886], [7.526, 2.227, 18.81], [0.453, 3.033, 18.706], [7.378, 7.722, 20.878], [0.381, 6.469, 22.463], [0.376, 7.721, 20.878], [9.129, 7.764, 22.836], [5.654, 8.979, 19.249], [2.045, 6.118, 16.494], [5.631, 0.072, 22.886], [9.524, 8.635, 16.258], [5.574, 9.908, 15.524], [0.412, 7.353, 16.924], [9.046, 3.712, 19.219], [2.126, 7.762, 22.838], [4.595, 1.831, 13.806], [2.128, 9.133, 21.364], [7.381, 6.469, 22.462], [3.874, 7.721, 20.879], [7.483, 1.205, 15.412], [0.379, 1.22, 22.46], [0.379, 10.247, 21.072], [0.291, 6.87, 18.969], [7.152, 3.531, 17.314], [1.912, 8.964, 19.293], [3.42, 9.028, 17.076], [0.375, 2.471, 20.876], [1.452, 7.005, 11.615], [7.794, 9.658, 17.146], [5.558, 4.97, 17.56], [7.424, 7.929, 18.667], [9.129, 0.072, 22.886], [3.873, 2.471, 20.877], [3.774, 2.373, 18.625], [0.381, 4.998, 21.073], [2.13, 0.071, 22.887], [2.264, 3.707, 19.288], [5.627, 2.514, 22.832], [1.615, 4.594, 15.308], [3.89, 7.885, 18.628], [2.132, 5.321, 22.888], [3.88, 1.22, 22.461], [9.126, 2.514, 22.832], [3.88, 4.997, 21.073], [5.627, 7.764, 22.834], [9.13, 3.885, 21.36], [5.512, 3.787, 19.285], [7.38, 1.22, 22.459], [3.879, 10.247, 21.073], [9.393, 1.269, 18.746], [4.122, 3.744, 17.091], [5.629, 9.135, 21.362], [0.419, 10.376, 18.827], [7.375, 2.473, 20.876], [5.747, 1.458, 18.217], [1.881, 8.391, 12.864], [9.13, 5.322, 22.886], [6.653, 5.33, 15.777], [7.38, 5.0, 21.07], [3.068, 10.111, 14.02], [2.332, 6.489, 18.559], [5.439, 2.058, 16.025], [1.845, 0.702, 15.82], [8.876, 2.394, 13.631], [4.066, 6.591, 16.722], [8.064, 9.224, 14.705], [0.906, 9.815, 11.758], [8.184, 7.247, 16.798], [3.548, 1.386, 16.779], [8.756, 5.093, 17.046]]}, "structure_after_r2SCAN": {"cell_angstrom": [10.5, 10.5, 28.0], "elements": "Si O O Si Si O O O O Si O O O Si O Si O Si O O O O Si O Si Si Si Si O O Si O O O Si Si Si Si O O O O Si O O O Si O O O O O O O O Si O O O O O O O O O Si O Si O Si O Si O O O Hf O O Hf O Hf Hf Hf O O Hf Hf O Hf O O O Hf O Hf O O O O O Hf Hf O O Hf O Hf O O O O O O Hf Hf O O Hf O O O O O Hf O Hf O O O Hf O Hf O O O Hf Hf O O Hf O O O O O Gd Gd Sm O O O O O Sm", "tags": "0111101011101010110111000111001100110100100001010011111111011110001000012122112121212112222112111121222122111121111221221211222222122112121121211111111111", "positions_angstrom": [[6.169, 8.598, 8.494], [3.089, 1.328, 11.798], [9.85, 3.212, 9.567], [10.054, 9.972, 11.003], [7.277, 10.22, 15.719], [3.147, 6.063, 6.735], [1.014, 2.718, 16.699], [7.966, 6.501, 5.991], [6.518, 8.211, 12.222], [9.19, 8.937, 13.422], [9.726, 3.897, 15.132], [3.481, 0.656, 8.154], [2.043, 1.452, 18.658], [1.668, 5.991, 7.425], [8.899, 7.5, 12.794], [1.436, 3.488, 6.126], [5.191, 10.286, 12.172], [4.009, 0.586, 12.921], [7.749, 8.847, 8.685], [2.492, 7.57, 14.741], [5.062, 1.319, 10.125], [10.6, 8.789, 14.234], [9.06, 3.06, 6.471], [9.16, 4.525, 7.116], [2.323, 1.757, 8.342], [10.429, 4.157, 10.755], [5.428, 3.156, 12.959], [1.257, 6.089, 10.356], [2.502, 4.258, 5.112], [5.231, 5.897, 5.335], [8.662, 7.714, 9.452], [9.895, 3.587, 12.12], [0.892, 1.212, 8.864], [1.892, 6.64, 8.904], [7.537, 6.982, 12.058], [0.798, 3.462, 15.244], [6.396, 6.218, 6.478], [5.18, 8.772, 11.521], [6.425, 4.864, 7.416], [9.197, 1.808, 7.505], [5.321, 7.083, 14.272], [5.918, 7.503, 7.334], [6.14, 3.351, 6.839], [2.119, 2.193, 6.79], [5.834, 2.175, 7.908], [2.978, 2.753, 9.464], [3.899, 4.96, 5.762], [5.36, 8.424, 9.93], [10.445, 3.09, 5.531], [4.702, 3.563, 6.09], [3.778, 8.231, 12.085], [4.641, 3.43, 11.57], [10.133, 5.745, 10.384], [1.571, 4.496, 10.684], [7.041, 5.698, 12.898], [3.879, 2.273, 10.719], [6.962, 2.794, 12.993], [9.366, 0.654, 10.109], [7.493, 2.953, 5.956], [5.128, 4.349, 14.034], [7.751, 6.819, 10.474], [9.779, 8.572, 10.239], [1.017, 2.15, 14.301], [9.209, 6.753, 8.322], [0.376, 6.528, 6.504], [5.028, 0.92, 8.573], [9.094, 10.173, 12.382], [9.854, 1.72, 8.987], [5.696, 10.062, 8.073], [9.309, 6.097, 6.874], [1.32, 4.409, 7.485], [6.079, 5.691, 14.236], [7.625, 10.463, 20.966], [6.053, 6.849, 18.485], [2.372, 2.727, 22.732], [5.876, 4.099, 21.256], [0.695, 5.165, 17.762], [0.458, 10.244, 16.785], [4.127, 6.682, 22.359], [9.658, 9.067, 19.068], [2.375, 4.097, 21.258], [4.283, 8.414, 15.27], [9.374, 9.349, 21.259], [9.123, 6.574, 18.929], [5.878, 5.537, 22.782], [7.779, 2.413, 18.735], [0.711, 3.216, 18.61], [7.624, 7.937, 20.775], [0.627, 6.684, 22.359], [0.622, 7.936, 20.774], [9.375, 7.978, 22.732], [5.868, 9.169, 19.16], [2.242, 6.222, 16.461], [5.877, 0.287, 22.782], [9.75, 8.77, 16.215], [5.752, 9.877, 15.434], [0.623, 7.486, 16.864], [9.292, 3.902, 19.108], [2.372, 7.977, 22.734], [4.668, 1.854, 13.759], [2.374, 9.348, 21.26], [7.627, 6.684, 22.358], [4.12, 7.936, 20.776], [7.635, 1.258, 15.409], [0.625, 1.434, 22.356], [0.625, 10.462, 20.968], [0.54, 7.043, 18.914], [7.349, 3.695, 17.24], [2.158, 9.178, 19.201], [3.564, 9.195, 16.957], [0.621, 2.686, 20.772], [1.52, 7.021, 11.625], [7.974, 9.77, 17.126], [5.762, 5.173, 17.499], [7.65, 8.105, 18.593], [9.375, 0.287, 22.782], [4.119, 2.686, 20.773], [4.032, 2.569, 18.554], [0.627, 5.213, 20.969], [2.376, 0.286, 22.783], [2.503, 3.877, 19.211], [5.872, 2.729, 22.728], [1.773, 4.756, 15.217], [4.093, 8.113, 18.534], [2.378, 5.536, 22.784], [4.126, 1.435, 22.357], [9.372, 2.729, 22.728], [4.126, 5.212, 20.969], [5.873, 7.978, 22.73], [9.376, 4.1, 21.256], [5.747, 4.014, 19.2], [7.626, 1.435, 22.355], [4.124, 10.462, 20.969], [9.638, 1.462, 18.662], [4.3, 3.978, 17.06], [5.875, 9.35, 21.258], [0.632, 10.568, 18.743], [7.621, 2.688, 20.772], [5.995, 1.674, 18.189], [1.977, 8.409, 12.86], [9.376, 5.537, 22.782], [6.775, 5.421, 15.666], [7.626, 5.214, 20.966], [3.172, 10.126, 13.968], [2.565, 6.693, 18.515], [5.704, 2.338, 15.922], [2.151, 0.821, 15.837], [9.032, 2.3, 13.576], [4.266, 6.768, 16.673], [8.254, 9.315, 14.695], [1.002, 9.809, 11.694], [8.384, 7.4, 16.713], [3.873, 1.584, 16.749], [9.006, 5.236, 16.92]]}, "notes_on_the_results": {"known_limit": "Where our DFT code holds a lanthanide's 4f shell in the core, it uses pslibrary's PAW files with an added f projector. That projector was set by agreement with VASP, so a repeat in VASP isn't wholly independent. "}, "run_times": ["melt and quench of 2 cells with the learned potential PET-MAD, 64 runs (154 atoms): 2,703 to 4,880 s each on 4 vCPUs (AMD EPYC).", "r²SCAN relaxation in VASP, 128 runs (154 atoms): 825 to 3,685 s each on 16 vCPUs (AMD EPYC, Intel Xeon).", "HSE06 single point in VASP, 4 runs (154 atoms): 1,452 to 1,565 s each on 16 vCPUs (AMD EPYC)."]}